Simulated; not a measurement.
{"formula": "HfO2", "space_group": "Pca2_1", "property": "barrier to an ion's migration", "of": {"ion": "O", "charge": -2, "mechanism": "vacancy", "path": "the easiest"}, "method": {"name": "r²SCAN in a supercell, on paths from nudged elastic bands in the learned potential PET-MAD", "program": "The DFT code, with UPET 0.3.1 and ASE 3.30 for the paths", "known_error": "For doubly charged ions in crystals without moments we have compared only four barriers with measurements, which plain r²SCAN missed by 0.1 to 0.3 eV, three of them too low."}, "notes": ["The barrier is the least energy, above the lowest form of one isolated vacancy, at which the hops that were found join into an endless path. The energy to make the vacancy, its binding to other defects, and zero-point motion are left out.", "The supercell has 48 atoms and repeats every 8.9 Å, with the crystal's lattice held. The vacancy is made by removing O²⁻, against a uniform background charge, so no polaron goes with it.", "The potential's own values come from structures that the learned potential PET-MAD relaxed and DFT didn't. The potential was trained on r²SCAN, and has no notion of charge.", "An element's sites are numbered in the order in which the structure lists them.", "Fixed settings of the search for hops, unless a run says otherwise: BFGS relaxes the defect's forms to 0.015 eV/Å or for 150 steps, whichever comes first. A band starts with 5 to 9 images between its ends, and has springs of 1 eV/Å² and the improved tangent. FIRE moves it to 0.3 eV/Å or for 25 steps, and then, with its top image climbing and looser limits for the others, to 0.04 eV/Å or for 80 steps. A band that passes a resting place is split there. A top image that hasn't settled is then moved on its own, by BFGS. A hop is given up if its ends relax to other places, if over 0.12 eV/Å is left on its top image, or if an atom jumps over 2.2 Å between images. In a larger cell BFGS relaxes each form and saddle to 0.01 eV/Å or for 110 steps, with a saddle kept from moving along its band. Any band still running 120 minutes into the search is stopped, and so is any relaxation at 180 minutes.", "Fixed settings of DFT's correction of a hop: it takes up to 10 quasi-Newton steps, which start from the potential's force constants and move no atom over 0.2 Å. They end once the next is predicted to change the energy by under 0.02 eV, or 0.06 after the last that is allowed, and that change is added. A saddle whose first forces reach 0.15 eV/Å (rms) is also tested by a step off it.", "The values leave out spin–orbit coupling.", "The remaining notes are on the crystal's structure and ground state.", "The gap in r²SCAN is typically 20 to 30% too narrow, by our tests."], "caution": "Some of these results are doubtful; see the notes after them.", "structure": {"cell": {"a": 5.247, "b": 5.03, "c": 5.059}, "sites": [["Hf", "4a", 0.0325, 0.233, 0], ["O", "4a", 0.133, 0.43, 0.3604], ["O", "4a", 0.2321, 0.9612, 0.7499]], "relaxed_in": "r²SCAN", "starting_structure": "a calculated one from the Materials Project"}, "values": {"barrier_eV": 0.61, "path_crosses_the_crystal": "along c", "hops_calculated_in_DFT": [{"between": "O1 and O1", "length_Å": 2.81, "direction": "along ⟨102⟩", "saddle_above_the_lowest_form_eV": 0.61}, {"between": "O1 and O1", "length_Å": 2.72, "direction": "in the ab plane", "saddle_above_the_lowest_form_eV": 0.71}], "energy_above_the_lowest_form_eV": {"O1": 0.0, "O2": 0.12}, "neighbours_of_the_moving_ion": {"at_the_limiting_saddle": "2 Hf at 2.01 Å and 6 O at 2.54 to 2.95 Å", "nearest_other_atom_there": "Hf at 2.69 Å", "nearest_Hf_there_had_they_not_moved": "1.84 to 2.01 Å", "nearest_Hf_when_it_is_on_its_lattice_site": "3 at 2.03 to 2.14 Å"}, "by_the_learned_potential_alone": {"barrier_without_size_correction_eV": 0.72, "energies_along_the_limiting_hop_without_size_correction_eV": [0.0, 0.47, 0.72, 0.59, 0.41, 0.13, 0.0], "limiting_hop_bows_by_Å": 0.3}}, "ground_state": {"method": "r²SCAN", "program": "dft", "energy_above_hull_meV_per_atom": 20, "magnetic_order": "none"}, "notes_on_the_results": {"notes": ["As the potential relaxes it in this supercell, without DFT, the vacancy is lowest at O1. It is 0.23 eV higher at O2.", "The barrier isn't corrected for the strain between the defect and its periodic copies, which is often worth 0.1 eV. The potential's correction, from a cell of 288 atoms (14.6 Å), wasn't applied, since its energies, on structures that it relaxed and DFT didn't, shift there against each other by up to 0.17 eV, which is more than strain would explain, so the cell's size may matter more than usual. By a sum over point charges, the charge's interaction with its copies makes the barrier too high by about 0.7 eV divided by the static permittivity, which wasn't calculated.", "On the potential's vacancy and saddle, r²SCAN found forces of 0.14 eV/Å (rms). Relaxing them in r²SCAN moved atoms by up to 0.09 Å. That took 1 step for the vacancy and 1 step for the saddle.", "By the potential alone, on structures that it relaxed and with its size corrections, joining hops into one network in the ac plane takes 0.11 eV more than its own easiest path.", "Joining hops into one network in all three directions takes 0.90 eV, by a calculation that rests partly on structures which only the potential relaxed.", "In the supercell the potential has 0.72 eV for the saddle that limits its own easiest path, and on the same structures, with no atom moved, a second potential, PET-OMat, has 0.72 eV.", "The search follows a limited number of forms and hops, and can miss a lower path. Of 16 candidate hops, 8 were followed to a saddle, and 2 of those proved to be several hops in a row.", "The remaining notes are on the crystal's structure and ground state.", "The crystal lies 20 meV per atom above another structure of this formula, a measured one (COD 1528988) in space group P2_1/c."]}, "run_times": {"this_property": ["The learned potential PET-MAD, relaxations and nudged elastic bands for a vacancy's hops (47 atoms, at least 8 paths, minima and saddles relaxed again with 287 atoms): 15 min on 16 vCPUs (AMD EPYC).", "The learned potential PET-MAD, finite-difference Hessian to precondition DFT's steps, 4 runs (47 atoms): 35 to 48 s each on 4 vCPUs (AMD EPYC), summing to 2.6 min.", "r²SCAN single point, 9 runs (47 atoms, 1 k-point, charged cell): 22 to 39 s each on 4 vCPUs (AMD EPYC), summing to 4.6 min.", "Together these used 4.4 vCPU-hours."]}}